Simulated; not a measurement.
{"formula": "Tl3InGa2I6", "space_group": "C2/m", "property": "relaxed structure and formation energy", "method": {"name": "r²SCAN+rVV10", "program": "our DFT code"}, "notes": ["A learned potential took the relaxation's first steps, and DFT finished it. No distortion of lower symmetry was looked for, except any that an order of spins or orbitals brings, so the crystal may be unstable against one.", "The values with spin–orbit coupling rest on a further run, with no atom moved. All the others leave it out. In our tests on six compounds, our DFT code and VASP differed by 0.01 eV per atom on average in the coupling's effect on the formation energy.", "The hull is built from a list of measured and predicted phases of these elements, in the same method. Most of those were relaxed by a learned potential and then loosely by DFT, which in a few left the potential's cell as it was.", "Without spin–orbit coupling, which lowers free atoms of Tl, Pb, Bi and Po, the cohesive energy is too high.", "A label such as Tl1 counts that element's sites, in the structure's order.", "The formation energy is relative to hcp Tl, fcc In, α-Ga and solid I₂.", "Our list of phases has no other structure of this formula, so none was compared.", "Without spin–orbit coupling, the gap in r²SCAN+rVV10 of a halide of Tl or Pb is typically about 10% too narrow.", "With spin–orbit coupling a gap in r²SCAN+rVV10 is usually too narrow, so it needn't be nearer the real one than the gap without."], "values": {"formation_energy_eV_per_atom": -0.513, "energy_above_hull_meV_per_atom": 84, "cohesive_energy_eV_per_atom": 2.55, "band_gap_eV": 1.66, "gap_is_direct": false, "least_direct_gap_eV": 1.69, "density_g_per_cm3": 5.75, "volume_Å3_per_atom": 39.18, "magnetic_order": "none", "formation_energy_with_spin_orbit_eV_per_atom": -0.466, "band_gap_with_spin_orbit_eV": 1.49, "least_direct_gap_with_spin_orbit_eV": 1.51, "dimensions_of_bonding": 3, "is_polar": false, "nearest_neighbours_Å": {"Ga–I": 3.25, "In–I": 3.39, "Tl–I": 3.42}, "neighbours": {"Tl1": "6 I (4 at 3.42 and 2 at 3.48 Å) [TlI₆ octahedron, angles 86 to 94°]", "Tl2": "6 I (1 at 3.42, 4 at 3.49 and 1 at 3.50 Å) [TlI₆ octahedron, angles 86 to 93°]", "In": "6 I (4 at 3.39 and 2 at 3.44 Å) [InI₆ octahedron, angles 86 to 94°]", "Ga": "6 I (1 at 3.25, 3 at 3.30 and 2 at 3.32 Å) [GaI₆ octahedron]", "I1": "2 Ga at 3.32 Å, 3 Tl (1 at 3.42 and 2 at 3.49 Å) and 1 In at 3.44 Å", "I2": "3 Ga (1 at 3.25 and 2 at 3.30 Å) and 3 Tl (1 at 3.48 and 2 at 3.49 Å)", "I3": "1 Ga at 3.30 Å, 2 In at 3.39 Å and 3 Tl (2 at 3.42 and 1 at 3.50 Å)"}, "lowest_mixture_of_other_formulas": [{"formula": "TlGaI3", "space_group": "P2_1/c", "share_of_atoms": 0.417, "formation_energy_eV_per_atom": -0.645, "structure_is_from": "Alexandria"}, {"formula": "TlI", "space_group": "Cmcm", "share_of_atoms": 0.333, "formation_energy_eV_per_atom": -0.724, "structure_is_from": "the Materials Project"}, {"formula": "InI", "space_group": "Cmcm", "share_of_atoms": 0.167, "formation_energy_eV_per_atom": -0.522, "structure_is_from": "the Materials Project"}, {"formula": "Ga", "share_of_atoms": 0.083}], "energy_above_that_mixture_meV_per_atom": 84}, "structure": {"cell": {"a": 20.947, "b": 4.787, "c": 9.644, "beta": 103.45}, "sites": [["Tl", "2a", 0, 0, 0], ["Tl", "4i", 0.3364, 0, 0.6679], ["In", "2c", 0, 0, 0.5], ["Ga", "4i", 0.3302, 0, 0.1633], ["I", "4i", 0.1687, 0, 0.5981], ["I", "4i", 0.1709, 0, 0.0728], ["I", "4i", 0.492, 0, 0.2481]], "relaxed_in": "r²SCAN+rVV10", "before_relaxation": {"source": "a calculated one from the Alexandria database", "space_group": "C2/m", "cell": {"a": 21.38, "b": 4.889, "c": 9.828, "beta": 103.47}, "sites": [["Tl", "2a", 0, 0, 0], ["Tl", "4i", 0.3345, 0, 0.6685], ["In", "2c", 0, 0, 0.5], ["Ga", "4i", 0.3309, 0, 0.1642], ["I", "4i", 0.1679, 0, 0.5969], ["I", "4i", 0.1714, 0, 0.0718], ["I", "4i", 0.4934, 0, 0.2486]]}}, "notes_on_the_results": {"notes": ["Through its 6 I, Tl1 shares edges with 6 Tl, 2 In and 4 Ga, and corners with 4 In and 2 Ga. Through its 6 I, Tl2 shares edges with 6 Tl, 2 In and 4 Ga, and corners with 1 In and 5 Ga. Through its 6 I, In shares edges with 6 Tl, 2 In and 4 Ga, and corners with 6 Tl. Through its 6 I, Ga shares edges with 6 Tl, 2 In and 4 Ga, and corners with 6 Tl.", "No moments survive from a start with parallel spins.", "The band gap is indirect, from the zone-boundary point k = (1, 0, 0) to the zone-boundary point k = (0.5, 0.5, 0). The least direct gap lies at the zone-boundary point k = (1, 0, 0). Here k is in the reciprocal axes of the conventional cell."], "on_the_method": {"known_error": "On compounds with a large volume per atom in our tests, it missed measured formation enthalpies by 0.06 eV per atom and volumes by 1.7% on average. Its competing phases and elements may have used any of our builds. Put on one zero, their energies agreed within 0.13 meV per atom in nine of ten, but about one magnetic run in fifty ended in another state."}}, "run_times": {"relaxation_and_ground_state": ["The learned potential PET-MAD, first guess at the structure, which DFT may not use (12 atoms): 7 s on 4 vCPUs (AMD EPYC).", "Our DFT code, r²SCAN+rVV10 single point, 2 runs (12 atoms): 9 s (15 k-points) and 16 s (24 k-points, spin-polarised) on 4 vCPUs (Intel Xeon).", "Our DFT code, r²SCAN+rVV10 relaxation, 2 runs (12 atoms): 9 s (24 k-points, 7 steps) and 24 s (96 k-points, 3 steps) on 16 vCPUs (Intel Xeon).", "Our DFT code, r²SCAN+rVV10 single point with band energies, 2 runs (12 atoms, 24 k-points): 4 s (bands at 34 k-points) and 13 s (bands at 74 k-points) on 16 vCPUs.", "Our DFT code, r²SCAN+rVV10+SOC single point with band energies, 2 runs (12 atoms, 15 k-points): 9 s (with a search for the band edges over many further k-points) and 11 s (bands at 8 k-points) on 16 vCPUs.", "Together these used 21 vCPU-minutes."]}}